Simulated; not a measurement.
{"formula": "CaAg2SnS4", "space_group": "I-42m", "property": "Pockels effect", "method": {"name": "r²SCAN perturbation theory for χ⁽²⁾, the Raman tensors and the Born charges, and r²SCAN+rVV10 finite displacements for the vibrations at Γ, in a clamped cell at 0 K and at low optical frequency", "program": "The DFT code, with our own scripts for combining those by Veithen, Gonze and Ghosez's formula", "known_error": "In our tests on three crystals whose gaps in r²SCAN are under 1.5 eV, CdSe's r was 0.9 times the measured one, GaAs's 1.4 times, and CuCl's had the wrong sign."}, "notes": ["r is in Voigt's notation, with x, y and z along a, b and c. Symmetry gives the entries that aren't listed, and all change sign in the inverted crystal.", "Each largest value is over all polarisations of the light and directions of the field. The field's sense, which isn't given, is the one that makes r positive, and its parts' signs follow that.", "A field E changes the refractive index n by −n³rE/2.", "The values leave out spin–orbit coupling.", "The remaining notes are on the crystal's structure and ground state.", "r²SCAN+rVV10 puts Cu's and Ag's filled d levels too high, so such a compound's gap is typically 0.6 to 1.1 eV too narrow, and can close."], "structure": {"cell": {"a": 6.18, "c": 10.523}, "sites": [["Ag", "4d", 0, 0.5, 0.25], ["Ca", "2a", 0, 0, 0], ["Sn", "2b", 0, 0, 0.5], ["S", "8i", 0.2267, 0.2267, 0.3711]], "relaxed_in": "r²SCAN+rVV10", "starting_structure": "a calculated one, made by putting other elements into a structure from the Materials Project or the Crystallography Open Database and relaxing it with the learned potential PET-OMat"}, "values": {"largest_r_pm_per_V": 4.22, "largest_n3r_pm_per_V": 57.3, "largest_n3r_over_the_permittivity_along_the_field_pm_per_V": 6.69, "of_the_largest_r": {"light_polarised": "at θ = 48° from z and φ = 45° from x", "field": "at θ = 72° from z and φ = 45° from x", "electrons_part_pm_per_V": 2.07, "ions_part_pm_per_V": 2.15, "clamped_permittivity_along_the_field": 8.57, "vibrations_that_give_most": [{"frequency_cm-1": 223, "part_pm_per_V": 2.58, "kinetic_energy": "81% on S and 13% on Ag"}, {"frequency_cm-1": 352, "part_pm_per_V": -0.62, "kinetic_energy": "81% on S and 18% on Sn"}]}, "r_pm_per_V": {"r41": 4.02, "r63": 2.41}, "electrons_parts_pm_per_V": {"r41": 1.85, "r63": 1.86}, "ions_parts_pm_per_V": {"r41": 2.17, "r63": 0.55}, "refractive_indices_for_light_polarised": {"across c": 2.383, "along c": 2.391}}, "ground_state": {"method": "r²SCAN+rVV10", "program": "dft", "energy_above_hull_meV_per_atom": 80, "magnetic_order": "none"}, "notes_on_the_results": {"notes": ["The electrons' response keeps r²SCAN's own gap, which is about 1.4 eV on its k-mesh, though a mesh can miss the band edges. The cell is clamped, as above its acoustic resonances, so the part that a piezoelectric strain adds is left out.", "The product n³r is largest for about the same light and field as r.", "The ratio of n³r to the clamped permittivity along the field is largest for about the same light and field as r."]}, "run_times": {"this_property": ["r²SCAN DFPT Raman tensors and χ⁽²⁾ with their ground state (8 atoms, 4×4×4 k-mesh, 6×6×6 k-mesh for the density and further k-points of its own for the field's response): 2.8 min on 16 vCPUs (AMD EPYC).", "r²SCAN+rVV10 finite-difference Γ-point phonons with their ground state (8 atoms, 5×5×5 k-mesh): 70 s on 16 vCPUs (Intel Xeon).", "r²SCAN DFPT permittivity and Born charges with their ground state (8 atoms, 5×5×5 k-mesh, further k-points of its own for the field's response): 24 s on 16 vCPUs (Intel Xeon).", "Together these used 70 vCPU-minutes."]}}